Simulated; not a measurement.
{"formula": "CsAuCl3", "space_group": "I4/mmm", "property": "relaxed structure and ground state", "method": {"name": "revPBE", "program": "dft", "in_general": "The crystal is relaxed with density functional theory in a plane-wave PAW code, using revPBE, a GGA functional, with spin. DFT starts from a learned potential's guess (PET-MAD or PET-OMat) where that lies near the starting structure, and from the starting structure too where the guess goes far. A few collinear magnetic orders are tried wherever a moment survives, and the relaxation keeps the starting symmetry unless such an order lowers it. All this is at 0 K, for perfectly ordered crystals, without zero-point energy, spin–orbit coupling, a Hubbard U or long-range dispersion forces."}, "values": {"volume_Å3_per_atom": 38.19, "density_g_per_cm3": 3.79, "formation_energy_eV_per_atom": -1.051, "band_gap_eV": 1.28, "least_direct_gap_eV": 1.28, "magnetic_order": "none"}, "structure": {"cell": {"a": 8.022, "c": 11.868}, "sites": [["Cs", "4d", 0, 0.5, 0.25], ["Au", "2a", 0, 0, 0], ["Au", "2b", 0, 0, 0.5], ["Cl", "4e", 0, 0, 0.1946], ["Cl", "8h", 0.2931, 0.2931, 0]], "relaxed_in": "revPBE", "starting_structure": "a measured one from the Crystallography Open Database", "before_relaxation": {"space_group": "I4/mmm", "cell": {"a": 7.49, "c": 10.87}, "sites": [["Cs", "4d", 0, 0.5, 0.25], ["Au", "2a", 0, 0, 0], ["Au", "2b", 0, 0, 0.5], ["Cl", "4e", 0, 0, 0.212], ["Cl", "8h", 0.272, 0.272, 0]]}}, "measured": ["Measured at an unlisted temperature: a = 7.490 Å and c = 10.870 Å (Elliott and Pauling, Journal of the American Chemical Society, 1938; COD 1010201). Cells that old were often given in kX units, and so may be 0.2% too short. The relaxed volume is 25.2% larger. In the measured cell, the relaxed fractional coordinates put every atom within 0.23 Å of its measured place."], "notes_on_the_results": {"notes": ["Relaxed CsAuCl₃: space group I4/mmm, 10 atoms in the primitive cell, 38.19 Å³ per atom, 3.79 g/cm³", "Neighbours: Cs has 12 Cl (4 at 4.06 and 8 at 4.13 Å) [distorted CsCl₁₂ cuboctahedron]. Au1 has 2 Cl at 2.31 Å (180° apart) [4 more Cl at 3.33 Å]. Au2 has 4 Cl at 2.35 Å [AuCl₄ square]. Cl1 has 1 Au at 2.31 Å and 4 Cs at 4.06 Å. Cl2 has 1 Au at 2.35 Å and 4 Cs at 4.13 Å.", "Formation energy: −1.051 eV per atom, from bcc Cs (space group Im-3m), fcc Au (space group Fm-3m) and Cl₂ molecules.", "Magnetism: no moments survive from a start with parallel spins.", "Band gap (revPBE): 1.28 eV, direct, at a point near k = (0.48, 0, 0). The conduction bands are as low at the zone-boundary point k = (0.5, 0, 0.5), to within 0.01 eV. Here k is in the reciprocal axes of the conventional cell."]}, "run_times": {"this_calculation": ["revPBE single point (10 atoms, 3×3×3 k-mesh, spin-polarised): 7 s on 4 vCPUs (Intel Xeon).", "revPBE relaxation, 3 runs (10 atoms): from 14 s (75 k-points, 4 steps) to 20 s (5×5×5 k-mesh, 2 steps) on 4 vCPUs (Intel Xeon), summing to 54 s.", "revPBE single point with band energies, 3 runs (10 atoms, 3×3×3 k-mesh): from 12 s to 20 s (both of those: bands at 37 k-points) on 4 vCPUs (Intel Xeon), summing to 44 s.", "Together these used 7.0 vCPU-minutes."]}}